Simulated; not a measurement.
{"formula": "SrLa2O4", "space_group": "Cmcm", "property": "phonon spectrum", "method": {"name": "harmonic phonons by finite displacements in r²SCAN", "program": "Our DFT code for the forces and phonopy 4.13 for the interpolation, with our own scripts for the force constants and sums", "known_error": "In our tests of r²SCAN, 11 of 136 crystals with a measured structure had an imaginary mode, and in 7 crystals whose lowest mode was at 20i to 73i cm⁻¹, VASP's lay within 9 cm⁻¹ of it."}, "notes": ["The force constants are from frozen waves at 6 distinct wavevectors, on a superlattice that is at least 7 Å across.", "The LO–TO splitting is from Born charges and ε∞ found by perturbation theory in our DFT code with r²SCAN.", "The optical frequencies at Γ are without the shift of the longitudinal modes.", "The zone's boundary is listed only where a wave doubles the cell.", "The dispersion's lines are in the reciprocal axes of the conventional cell, and run from Γ up to the wave that doubles the primitive cell. A point with * is interpolated, which is least sure for the lowest branches, and can make a real mode imaginary. At ζ = 0 the longitudinal modes have their shift for that direction. On a superlattice under 10 Å across, a low mode with * can be off by half or more, as one was in our test of HfVGe.", "A negative frequency is an imaginary one.", "Wavevectors q are in the reciprocal axes of the conventional cell. After ≡ comes the shortest equivalent one.", "The remaining notes are on the crystal's structure and ground state.", "The gap in r²SCAN is typically 20 to 30% too narrow, by our tests."], "caution": "Some of these results are doubtful; see the notes after them.", "values": {"has_imaginary_modes": true, "most_imaginary_frequency_cm-1": -34, "most_imaginary_at": "Γ", "highest_frequency_cm-1": 529, "optical_frequencies_at_gamma_cm-1": [-34, 13, 68, 71, 77, 81, 89, 103, 110, 110, 128, 133, 159, 185, 193, 195, 197, 209, 222, 244, 249, 251, 251, 253, 258, 263, 279, 286, 288, 290, 303, 325, 342, 350, 435, 451, 498, 498, 524], "highest_longitudinal_frequency_at_gamma_cm-1": 529, "frequencies_at_zone_boundary_cm-1": {"q = (0, 0, 1/2)": [10, 10, 36, 36, 69, 69, 69, 69, 79, 79, 89, 89, 130, 130, 149, 149, 192, 192, 196, 196, 216, 216, 249, 249, 251, 251, 260, 260, 285, 285, 288, 288, 316, 316, 332, 332, 443, 443, 492, 492, 527, 527], "q = (1/2, 1/2, 0)": [15, 58, 78, 79, 80, 97, 113, 116, 125, 127, 134, 136, 164, 171, 179, 183, 183, 193, 196, 203, 229, 230, 242, 247, 269, 272, 280, 282, 296, 296, 300, 314, 323, 323, 342, 342, 364, 364, 428, 440, 480, 501], "q = (1, 0, 0) ≡ (0, 1, 0)": [22, 38, 44, 49, 71, 73, 74, 76, 81, 84, 85, 90, 127, 131, 152, 156, 159, 179, 197, 217, 223, 227, 233, 235, 248, 250, 253, 266, 276, 285, 293, 296, 298, 303, 323, 350, 451, 454, 501, 511, 513, 513], "q = (1/2, 1/2, 1/2)": [39, 39, 82, 82, 90, 90, 119, 119, 120, 120, 136, 136, 170, 170, 181, 181, 187, 187, 199, 199, 229, 229, 254, 254, 269, 269, 278, 278, 294, 294, 306, 306, 324, 324, 342, 342, 364, 364, 431, 431, 493, 493], "q = (1, 0, 1/2) ≡ (0, 1, 1/2)": [41, 41, 46, 46, 59, 59, 77, 77, 83, 83, 86, 86, 145, 145, 155, 155, 155, 155, 209, 209, 225, 225, 234, 234, 250, 250, 261, 261, 278, 278, 289, 289, 304, 304, 341, 341, 454, 454, 495, 495, 521, 521]}, "dispersion_cm-1": {"(ζ, 0, 0)": {"ζ = 0": [-34, 0, 0, 0, 13, 68, 71, 77, 81, 89, 103, 110, 110, 128, 133, 159, 185, 193, 195, 209, 222, 244, 249, 251, 251, 253, 258, 263, 279, 286, 288, 290, 303, 325, 342, 350, 435, 451, 498, 498, 509, 524], "ζ = 1/2*": [-25, 64, 71, 78, 94, 104, 106, 114, 117, 128, 132, 147, 170, 171, 172, 181, 190, 193, 198, 198, 239, 246, 249, 250, 250, 256, 278, 281, 287, 297, 312, 312, 321, 323, 339, 341, 362, 364, 431, 440, 481, 502], "ζ = 1": [22, 38, 44, 49, 71, 73, 74, 76, 81, 84, 85, 90, 127, 131, 152, 156, 159, 179, 197, 217, 223, 227, 233, 235, 248, 250, 253, 266, 276, 285, 293, 296, 298, 303, 323, 350, 451, 454, 501, 511, 513, 513]}, "(0, ζ, 0)": {"ζ = 0": [-34, 0, 0, 0, 13, 68, 71, 77, 81, 89, 103, 110, 113, 128, 138, 159, 185, 193, 195, 197, 222, 226, 244, 251, 251, 253, 258, 263, 279, 286, 288, 290, 303, 323, 342, 350, 435, 450, 497, 498, 521, 524], "ζ = 1/2*": [29, 29, 33, 41, 60, 67, 70, 73, 77, 82, 87, 94, 117, 135, 135, 167, 171, 203, 204, 205, 208, 222, 246, 247, 248, 254, 260, 262, 276, 285, 289, 291, 298, 308, 340, 345, 441, 456, 498, 505, 517, 518], "ζ = 1": [22, 38, 44, 49, 71, 73, 74, 76, 81, 84, 85, 90, 127, 131, 152, 156, 159, 179, 197, 217, 223, 227, 233, 235, 248, 250, 253, 266, 276, 285, 293, 296, 298, 303, 323, 350, 451, 454, 501, 511, 513, 513]}, "(0, 0, ζ)": {"ζ = 0": [0, 0, 0, 13, 36, 68, 71, 77, 81, 103, 105, 110, 110, 128, 133, 159, 190, 193, 195, 197, 209, 222, 249, 251, 251, 252, 258, 263, 279, 286, 288, 290, 303, 325, 330, 342, 435, 451, 485, 498, 524, 529], "ζ = 1/4*": [5, 12, 21, 35, 39, 68, 70, 78, 80, 93, 94, 100, 122, 130, 140, 156, 190, 193, 195, 197, 211, 221, 249, 251, 251, 251, 258, 262, 281, 287, 287, 290, 307, 326, 327, 339, 438, 449, 487, 496, 525, 528], "ζ = 1/2": [10, 10, 36, 36, 69, 69, 69, 69, 79, 79, 89, 89, 130, 130, 149, 149, 192, 192, 196, 196, 216, 216, 249, 249, 251, 251, 260, 260, 285, 285, 288, 288, 316, 316, 332, 332, 443, 443, 492, 492, 527, 527]}}, "density_of_states": {"bin_width_cm-1": 40, "percent_of_modes": [3, 8, 12, 10, 11, 6, 15, 13, 7, 2, 3, 3, 5, 0], "percent_imaginary": 0.4}, "mean_frequency_cm-1": null, "zero_point_energy_meV_per_atom": null, "vibrational_entropy_J_per_K_mol_atoms": null, "isochoric_heat_capacity_J_per_K_mol_atoms": null}, "structure": {"cell": {"a": 3.558, "b": 11.897, "c": 11.508}, "sites": [["Sr", "4c", 0, 0.113, 0.25], ["La", "8f", 0, 0.3682, 0.075], ["O", "4a", 0, 0, 0], ["O", "4c", 0, 0.4705, 0.25], ["O", "8f", 0, 0.2667, 0.6112]], "relaxed_in": "r²SCAN", "starting_structure": "a calculated one from the Materials Project"}, "ground_state": {"method": "r²SCAN", "program": "our DFT code", "energy_above_hull_meV_per_atom": 78, "magnetic_order": "none"}, "notes_on_the_results": {"notes": ["There are imaginary modes at 1 of the 6 wavevectors that were calculated. The lowest calculated mode is 34i cm⁻¹ at Γ. It has 38% of its kinetic energy on O, 34% on La and 28% on Sr. O moves furthest. So the crystal would distort at 0 K, unless zero-point motion prevents it. Heat can make such a structure stable, which harmonic phonons can't show.", "The sums over the modes don't count as values, since they need every mode to be real. With every imaginary mode, which is 0.4% of all, taken as a real one of the same size, the sums over the zone give a mean frequency of 230 cm⁻¹, a zero-point energy of 42.8 meV per atom, and at 298 K an entropy of 28.8 and a heat capacity of 22.1 J/(K·mol of atoms).", "The remaining notes are on the crystal's structure and ground state.", "Another structure of this formula, one from the Materials Project in space group Pnma, lies 35 meV per atom below the crystal."]}, "run_times": {"this_property": ["Our DFT code, r²SCAN single point, 17 runs (14 atoms, 64 k-points): 22 to 32 s each on 4 vCPUs (AMD EPYC), summing to 6.8 min.", "Our DFT code, r²SCAN single point, 46 runs (28 atoms, 32 k-points): 11 to 19 s each on 16 vCPUs (AMD EPYC), summing to 11 min.", "Our DFT code, r²SCAN DFPT permittivity and Born charges with their ground state (14 atoms, 48 k-points, further k-points of its own for the field's response): 17 s on 16 vCPUs (AMD EPYC).", "phonopy, phonon spectrum and thermal properties from given force constants (14 atoms): 3 s on 4 vCPUs (AMD EPYC).", "phonopy, phonon density of states from given force constants (14 atoms): 2 s on 4 vCPUs (AMD EPYC).", "phonopy, phonon dispersion from given force constants (14 atoms): 1 s on 4 vCPUs (AMD EPYC).", "Together these used 3.6 vCPU-hours."]}}